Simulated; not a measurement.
{"property": "binding energies and charge levels of a defect pair", "host": "crystalline InGaZnO₄, with Ga and Zn ordered in rows", "formula": "InGaZnO4", "space_group": "P2/m", "defect": "Sn on a site of Ga next to a vacancy of Ga", "symbol": "Sn_Ga–v_Ga", "method": "The defects' values and the gaps are calculated by DFT, and not measured. The main ones are the hybrid HSE06's, with PBE0's and r²SCAN's beside them where those were obtained. The program is the DFT code (and for some runs version 0.2.0), a plane-wave PAW code, at 420 eV, with one mean-value k-point in each supercell. In every functional the cell is held at r²SCAN's lattice, and the host's sites and the distances between them are r²SCAN's. At each charge r²SCAN relaxed many starts in the small cell (sites, bonds made or broken, spins and random moves), and the best of those in the main cell. HSE06 then relaxed the best few at the charges that might be stable, with further starts where a carrier might settle on one atom. PBE0, whose gap is wider, relaxed HSE06's lowest states again. Charged cells have Kumagai and Oba's correction (Phys. Rev. B 89, 195205), by our own code, with the static permittivity. Band edges are the perfect crystal's in the same functional, a hybrid's from a coarse mesh plus r²SCAN's change to a fine one, and they aren't shifted to the measured gap. As a check of the size, r²SCAN's lowest structures were relaxed again in the large cell. There is no spin–orbit coupling, dispersion term or vibrational energy. Each run's spin is collinear and fixed. Open shells with no net spin were tried only on dangling bonds in a covalent crystal, or where some moments had turned over by themselves. Holes on separate anions were mostly tried only with parallel spins, so their net spin is undecided.", "known_error": "Against 60 measured levels of pairs, most of them in Si and none a deep one in an oxide, this method's HSE06 missed by 0.09 eV on average and by at most 0.42, so close levels or spins may be in the wrong order, and 14 of the 60 came out metastable or at or beyond a band's edge. Against 18 measured binding energies HSE06 missed by 0.21 eV on average and by at most 0.74, nearly always binding too strongly. Other functionals' values weren't checked against measurements. Levels in wide-gap oxides and nitrides are probably less sure, since they move with the share of exact exchange. The large cell moved about 95% of r²SCAN's levels and bindings by 0.09 eV or less, though it tends to move a layered host's further. Searching 61 defects again, with three times the random moves, found a lower state in HSE06 for 5 of them, by 0.2 to 0.5 eV, and at 7 of 183 stable charges.", "definitions": "The two parts are nearest neighbours of their kinds of site, and an interstitial lies beside its partner or on an atom beside it. A binding energy is the separate parts' energy less the pair's, so it's positive where they attract. At a fixed charge the parts share it in the cheapest way that their counted states allow, which may leave a hole (h⁺) or an electron (e⁻) to the crystal. At a given Fermi level each has its own stable charge, and electrons come and go at that level. A neutral defect is the lowest of its neutral state and its charged ones with their carriers given to the crystal, at the band's edge or self-trapped. Each charge has the lowest sites, shape and spin that were found for it, so a level may join states on unlike sites. Levels are thermodynamic. Stable charges, structures and unlabelled values are HSE06's. A level at or just beyond an edge is of a localised state, and may lie inside the real gap, above all where HSE06's is too narrow. Another functional's values are for the same charges, from its own valence band, and may lie outside its own gap. They're left out where no such state was obtained in it, or its lowest isn't counted. A state isn't counted if a carrier has over 30% of its weight spread on the far half of the atoms, so shallow, hydrogen-like levels are missing, and such a donor or acceptor shows as charged across the gap. Nor is one in which the host breaks down at an extreme charge, by joining its anions with more holes than the parts bring or by further atoms leaving their sites, though most that have a milder charge's shape do count, as do most pairs with v_O at +2. Such states weren't searched in full. A state's energy is its cell's less the perfect cell's, with its electrons exchanged at the valence band's top and no reservoir for its atoms. Its nearest atoms are in Å from its middle. An atom's moment is the spin in its share of the cell, which can be a neighbour's dangling bond's. A small v is a vacancy.", "notes_with_values_in_HSE06_unless_they_name_another_method": ["Some of these results are doubtful; see the notes after them."], "band_gap_eV": {"HSE06": 2.98, "PBE0": 3.68, "r2SCAN": 1.78}, "binding_energies": {"at_fixed_charge": [{"reaction": "Sn_Ga(+1) + v_Ga(0) → Sn_Ga–v_Ga(+1)", "binding_eV": {"HSE06": 0.38, "PBE0": 0.38, "r2SCAN": 0.39}}, {"reaction": "Sn_Ga(+1) + v_Ga(-3) → Sn_Ga–v_Ga(-2)", "binding_eV": {"HSE06": 1.43, "PBE0": 1.43, "r2SCAN": 1.42, "r2SCAN_in_the_large_cell": 1.47}}], "by_fermi_level_in_HSE06": [{"fermi_level": "the valence band's top", "reaction": "Sn_Ga(+1) + v_Ga(0) → Sn_Ga–v_Ga(+1)", "binding_eV": {"HSE06": 0.38}}, {"fermi_level": "mid-gap", "reaction": "Sn_Ga(+1) + v_Ga(0) + 3 e⁻ → Sn_Ga–v_Ga(-2)", "binding_eV": {"HSE06": 0.97}}, {"fermi_level": "the conduction band's bottom", "reaction": "Sn_Ga(+1) + v_Ga(-3) → Sn_Ga–v_Ga(-2)", "binding_eV": {"HSE06": 1.43}}], "between_neutral_defects_in_HSE06": {"binding_eV": {"HSE06": 1.84}, "with_their_carriers_in_the_crystal": ["Sn_Ga(+1)"]}}, "stable_charges_in_HSE06": [1, -2], "charge_transition_levels": [{"transition": "(+1/-2)", "above_valence_band_eV": {"HSE06": 1.29, "PBE0": 1.68, "r2SCAN": 0.31}, "below_conduction_band_in_HSE06_eV": 1.69}], "levels_of_metastable_charges_between": [{"transition": "(+1/0)", "above_valence_band_eV": {"HSE06": 1.52, "r2SCAN": -0.14}, "below_conduction_band_in_HSE06_eV": 1.46}, {"transition": "(0/-1)", "above_valence_band_eV": {"HSE06": 1.07, "r2SCAN": 0.35}, "below_conduction_band_in_HSE06_eV": 1.91}, {"transition": "(-1/-2)", "above_valence_band_eV": {"HSE06": 1.28, "PBE0": 1.67, "r2SCAN": 0.73, "r2SCAN_in_the_large_cell": 0.72}, "below_conduction_band_in_HSE06_eV": 1.7}], "parts_alone": {"Sn_Ga": {"stable_charges_in_HSE06": [1], "charge_transition_levels": []}, "v_Ga": {"stable_charges_in_HSE06": [0, -3], "charge_transition_levels": [{"transition": "(0/-3)", "above_valence_band_eV": {"HSE06": 1.64, "PBE0": 2.03, "r2SCAN": 0.66, "r2SCAN_in_the_large_cell": 0.66}, "below_conduction_band_in_HSE06_eV": 1.34}], "levels_of_metastable_charges_between": [{"transition": "(0/-1)", "above_valence_band_eV": {"HSE06": 1.85, "PBE0": 2.24, "r2SCAN": 0.33, "r2SCAN_in_the_large_cell": 0.33}, "below_conduction_band_in_HSE06_eV": 1.13}, {"transition": "(-1/-2)", "above_valence_band_eV": {"HSE06": 1.47, "PBE0": 1.85, "r2SCAN": 0.66, "r2SCAN_in_the_large_cell": 0.66}, "below_conduction_band_in_HSE06_eV": 1.51}, {"transition": "(-2/-3)", "above_valence_band_eV": {"HSE06": 1.61, "PBE0": 2.0, "r2SCAN": 0.99, "r2SCAN_in_the_large_cell": 0.98}, "below_conduction_band_in_HSE06_eV": 1.37}]}}, "states": [{"method": "HSE06", "charge": 1, "stable_for_fermi_levels_eV": [0.0, 1.29], "net_spin_μB": 1, "structure": "One Sn lies on a 5-fold site of Ga, with 5 O at 1.91 to 2.15 Å. One O lies between the sites, with 1 O at 1.31 Å and 1 In at 2.37 Å. A 5-fold site of Ga is empty, 3.27 Å from the Sn and 1.42 Å from the O. A 4-fold site of O is empty, 3.81 Å from the Sn and 1.15 Å from the O. The two empty sites are 1.94 Å apart. Those two atoms are 3.45 Å apart. Its largest moments, in μB, are 0.54 on O and 0.39 on O.", "energy_eV": {"HSE06": 1546.229}, "of_which_Kumagai_Oba_correction_eV": 0.05, "nearest_atoms": ["Sn 1.00 -2.21 -0.78", "O 0.19 0.93 0.38", "O 0.87 1.46 -0.60", "O -0.69 -1.42 -1.15", "O 2.73 -1.29 -0.96", "O 1.10 -4.20 -0.94", "O 1.00 -2.22 1.25", "O -2.39 1.73 -1.09", "O 1.17 -2.22 -2.92", "In 1.20 1.69 2.39", "In -2.37 1.67 2.39", "In -0.62 -1.42 2.51", "O -0.50 0.68 -3.26", "O -0.60 2.46 3.21", "O 0.98 -0.26 3.22", "O 2.79 0.68 1.34", "Zn 2.81 0.62 -0.66", "O -2.20 -0.26 3.35", "O 1.13 3.54 1.31", "Zn 1.02 3.56 -0.67", "Zn -2.23 1.56 -3.12"], "next_state_found": {"method": "HSE06", "higher_by_eV": {"HSE06": 0.9}, "net_spin_μB": 1, "structure": "One Sn lies on a 5-fold site of Ga, with 5 O at 1.95 to 2.07 Å. A 5-fold site of Ga is empty, 2.97 Å from the Sn. Its largest moments, in μB, are 0.87 on O, 0.84 on O and -0.83 on O. With opposed moments it may be a broken-symmetry stand-in, in which case the true spin state and the gaps to other spins may differ."}}, {"method": "HSE06", "charge": 0, "stable_for_fermi_levels_eV": null, "net_spin_μB": 2, "structure": "One Sn lies on a 5-fold site of Ga, with 5 O at 1.94 to 2.07 Å. A 5-fold site of Ga is empty, 3.00 Å from the Sn. Its largest moments, in μB, are 0.82 on O and 0.82 on O.", "energy_eV": {"HSE06": 1547.753}, "of_which_Kumagai_Oba_correction_eV": 0}, {"method": "HSE06", "charge": -1, "stable_for_fermi_levels_eV": null, "net_spin_μB": 1, "structure": "One Sn lies on a 5-fold site of Ga, with 5 O at 1.94 to 2.06 Å. A 5-fold site of Ga is empty, 3.01 Å from the Sn. Its largest moments, in μB, are 0.82 on O.", "energy_eV": {"HSE06": 1548.826}, "of_which_Kumagai_Oba_correction_eV": 0.217}, {"method": "HSE06", "charge": -2, "stable_for_fermi_levels_eV": [1.29, 2.98], "net_spin_μB": 0, "structure": "One Sn lies on a 5-fold site of Ga, with 5 O at 1.94 to 2.06 Å. A 5-fold site of Ga is empty, 3.02 Å from the Sn.", "energy_eV": {"HSE06": 1550.11}, "of_which_Kumagai_Oba_correction_eV": 0.704, "nearest_atoms": ["Sn -0.82 -0.47 1.18", "O 0.84 0.49 1.43", "O -1.06 -0.61 -0.77", "O -2.53 0.60 1.17", "O -0.75 -2.49 1.15", "O -0.93 -0.54 3.23", "O 0.83 0.47 -3.31", "O 2.70 -0.66 -0.79", "O 0.77 2.68 -0.78"], "next_state_found": {"method": "HSE06", "higher_by_eV": {"HSE06": 0.33}, "net_spin_μB": 0, "structure": "One Sn lies on a 5-fold site of Ga, with 5 O at 1.91 to 2.15 Å. A 5-fold site of Ga is empty, 3.27 Å from the Sn. Of the host's other atoms, these have drawn together: O–In from 3.38 to 2.42 Å."}}], "search": {"charges_tried": [-4, -3, -2, -1, 0, 1, 2], "r2SCAN_relaxations_in_the_small_cell": 387, "r2SCAN_relaxations_in_the_main_cell": 36, "HSE06_relaxations": 29}, "host_crystal": {"lattice": "relaxed in r²SCAN", "primitive_cell_Å": ["6.6339 0.0247 0.0277", "-1.6478 2.8541 0.0000", "1.6985 0.9806 8.6079"], "atoms_Å": ["Ga 1.6543 2.8578 0.0470", "In 1.6927 2.8800 5.5759", "Ga 0.0327 1.9216 2.4968", "O 1.6350 2.8467 2.2002", "O 0.0520 1.9327 0.3436", "O 6.6606 1.9428 4.4664", "O 5.0066 0.9878 6.7130", "Zn 1.6929 0.9774 8.5639", "In 5.0097 2.8923 5.5897", "Zn 3.3403 1.9285 2.5878", "O 5.0529 2.9173 2.3209", "O 3.2680 1.8868 0.2505", "O 3.3670 1.9440 4.5695", "O 1.6662 0.9620 6.5822"], "static_permittivity_in_r2SCAN_xx_yy_zz": [9.2, 9.1, 17.2], "supercells": {"small": {"atoms": 84, "nearest_image_Å": 9.9}, "main": {"atoms": 168, "nearest_image_Å": 13.2, "matrix": [[-2, -3, 1], [0, 3, -1], [-1, -3, -1]], "k_point": [0.147, 0.187, -0.292]}, "large": {"atoms": 336, "nearest_image_Å": 17.3}}}, "notes_on_the_results": {"notes_with_values_in_HSE06_unless_they_name_another_method": ["Sn_Ga–v_Ga(+1) has more of the host's atoms off their sites than at -2, so its further carriers may be held by the rearranged host as much as by the defect.", "Sn_Ga–v_Ga(0) has another spin within 0.1 eV, so its spin is undecided.", "Sn_Ga–v_Ga(+2) has a state in which atoms of the host have joined or left their sites to take the further holes, which isn't counted. It would lie under the less positive charges for a Fermi level below 1.04 eV.", "v_Ga(0) has more of the host's atoms off their sites than at -3, so its further carriers may be held by the rearranged host as much as by the defect.", "In r²SCAN, at some Fermi levels, the atoms of v_Ga are lower as another defect of charge +1, which isn't counted. There: One O lies 0.59 Å from a 5-fold site of Ga, with 1 O at 1.28 Å. A 4-fold site of O is empty, 1.86 Å from the O. Its largest moments, in μB, are 0.96 on O, 0.43 on O, 0.23 on O and 0.23 on O.", "v_Ga(+1) has a state in which atoms of the host have joined or left their sites to take the further holes, which isn't counted. It would lie under the less positive charges for a Fermi level below 1.30 eV."]}, "run_times": ["search of many r²SCAN relaxations, four at a time, in the small cell, 12 runs (83 to 84 atoms): 1,151 to 3,836 s each on 16 vCPUs (AMD EPYC, Intel Xeon).", "r²SCAN relaxation, in the main cell, 39 runs: 86 to 538 s each on 8 vCPUs (AMD EPYC, Intel Xeon).", "HSE06 band edges, in the primitive cell (14 atoms): 20 s on 32 vCPUs (AMD EPYC).", "r²SCAN band edges, in the primitive cell, 2 runs (14 atoms): 8 to 75 s each on 32 vCPUs (AMD EPYC).", "HSE06 relaxation, in the main cell, 30 runs: 7 to 44 s each on one H100.", "r²SCAN relaxation, in the large cell: 64 s on 32 vCPUs (AMD EPYC).", "r²SCAN relaxation, in the large cell, 3 runs: 7 to 17 s each on one H100.", "PBE0 relaxation, in the main cell, 4 runs: 7 to 14 s each on one H100.", "PBE0 band edges, in the primitive cell (14 atoms): 19 s on 32 vCPUs (AMD EPYC)."]}